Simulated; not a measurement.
{"title": "Hydrogen abstraction by a radical, on β-Si₃N₄(0001) with 6.0 NH₂ and 6.0 NH per nm²: first SiH(NMe₂)₃ binds at N–H and loses NMe₂ as HNMe₂; and in this step the radical NH₂ takes a hydrogen from the grafted group's NMe₂", "sort": "hydrogen abstraction by a radical", "process": "Steps of this sort occur in a plasma's half-cycle of atomic layer deposition. These molecules and this surface are one of many combinations that were calculated for comparison, and need not be a working process.", "equation": "N–SiH(NMe₂)₂* + NH₂ → N–SiH(NMe₂)(NMeCH₂)* + NH₃", "notation": "A star marks what is bound to the surface. The atoms before a grafted atom count the surface's hydrogens that its ligands have taken, and it may be bonded to more. NMe₂ is dimethylamido.", "surface": "β-Si₃N₄(0001) with 6.0 NH₂ and 6.0 NH per nm², carrying the product of N–H* + SiH(NMe₂)₃ → N–SiH(NMe₂)₂* + HNMe₂. Its Si atom is bonded to one NH of the face's own", "molecules": ["SiH(NMe₂)₃, tris(dimethylamino)silane (3DMAS)", "NH₂, amino radical"], "series": [{"series": "on several surfaces: first SiH(NMe₂)₃ binds at X–H and loses NMe₂ as HNMe₂; and in this step the radical NH₂ takes a hydrogen from the grafted group's NMe₂", "what_changes": "the surface", "here": "β-Si₃N₄(0001) with 6.0 NH₂ and 6.0 NH per nm²"}, {"series": "on β-Si₃N₄(0001) with 6.0 NH₂ and 6.0 NH per nm²: first SiH(NMe₂)₃ binds at N–H and loses NMe₂ as HNMe₂; and in this step the radical R takes a hydrogen from the grafted group's NMe₂", "what_changes": "the radical R", "here": "NH₂"}], "method": {"slab": "The slab was cut from the bulk crystal, with five atomic planes. Its lowest layers are held at the bulk's places, and their cut bonds are capped with H. Its top was annealed with the learned potential PET-MAD-S 1.6, and r²SCAN+rVV10 then chose among several forms. The cell has r²SCAN+rVV10's own lattice constants. The crystal's own narrow channels run straight through the slab, to its held back. For this record DFT relaxed all but the 60 held atoms of the slab's 178 (Si₄₆C₄H₅₇N₇₁), in a periodic cell of 13.16 by 13.16 Å at 120° (1.50 nm²) that is 27.5 Å high. Any DFT that went into making the slab beforehand, as for its lattice constants, was done in our DFT code, another plane-wave PAW code.", "dft": "Plane-wave PAW DFT in VASP 6.6.1, with a cutoff of 500 eV, the Γ point alone, Gaussian smearing of 0.01 eV and a dipole correction. Each gas is one molecule in a box, at the same cutoff. The PAW datasets are VASP's C_GW_new, H_GW, N_GW_new and Si, whose projectors are applied in real space on slabs. Structures were converged on r²SCAN+rVV10's own forces, to 0.03 eV/Å unless a doubt says otherwise, by our optimiser, in which a learned potential only chooses the next point. Each energy is then a single point from a fresh start, with its total moment held at a whole number. Where a closed shell on a slab had orbitals that polarise easily, or a narrow gap, a start with opposed moments was tried too, and a triplet if that won, if the gap was narrow or, in r²SCAN+rVV10, if one atom had filled and empty levels close together. A molecule with a small gap was tried at other total moments. Other methods began from r²SCAN+rVV10's moments, and on a slab kept an open shell's total. The lowest state is given, and that search can miss a lower one. The values in HSE06-D3(BJ), rev-vdW-DF2 and RPBE are such single points on r²SCAN+rVV10's structures, and not those methods' own minima or saddles. RPBE has no dispersion term, so can put a state that dispersion binds, as it does a large adsorbed molecule, far too high. Short launches in RPBE start each run, seed its spins, and print the charges of r²SCAN+rVV10's orbitals, which they then hold still. Their energies and forces, of which VASP can warn, aren't used.", "search": "The radical was set down by rule at the 2 most open sites, and the path was sought in DFT from there, with no wider search. Each saddle has a negative curvature in DFT, and was followed down on both sides. Another path, or another reaction altogether, may exist.", "clusters": "A value “on a cluster” is the slab's in HSE06-D3(BJ), plus the named method's less HSE06-D3(BJ)'s on CH7N2, which is cut from each structure around the reacting atoms, with H on its 2 cut bonds. A gas is its own cluster. Those runs are PySCF's, all-electron and scalar-relativistic (X2C), with density fitting and no counterpoise correction. The functionals are in x2c-TZVPPall with added diffuse functions, and the VV10 and rVV10 terms are evaluated on densities that were converged without them. CCSD(T) is on restricted Hartree–Fock orbitals in x2c-TZVPPall, with a frozen core, and without the empty natural orbitals that MP2 and HSE06 hardly fill. MP2 adds those orbitals and the step to x2c-QZVPPall with diffuse functions, without extrapolating. Whatever the cluster leaves out, such as most of a molecule's binding by dispersion, stays the hybrid's. As a test of the cut, the change from r²SCAN+rVV10 to HSE06-D3(BJ) in the reaction energy differs by 0.01 eV between cluster and slab, or 2% of that value. In six other cases, ωB97M-V's values on a cluster lay a mean 0.07 eV (6%) from its values on the whole slab in our DFT code, mostly binding more, and 0.19 eV (25%) for one adsorption.", "zero_point_terms": "They are harmonic, from the vibrations of 8 atoms at and around the reacting bonds, with all the others held. Each is for r²SCAN+rVV10's own states, and needn't suit a method whose value is between others. DFT's are from central differences of 0.03 Å, which soften the turning of an X–H, so that a free H₂'s or HF's reads up to about 200i cm⁻¹. "}, "known_errors": ["This sort of step hasn't been checked against measurements. Where 17 of our saddles' energies from the gas were set against experiments, mostly for small molecules on silicon and metals, r²SCAN+rVV10 was off by 0.38 eV on average (70% of their mean size), and too low in 16. On the same structures the error was 0.30 eV (55%) in rev-vdW-DF2, 0.28 eV (51%) in RPBE. These checks, and any counts of repeated searches, are from calculations in our DFT code, another code. On our DFT code's structures for 81 cases, VASP's barriers and energies differed from that code's by a mean 0.016 eV in r²SCAN+rVV10 (1.4% of their mean size), by 0.009 eV or less in HSE06-D3(BJ) and RPBE (under 1%), and by 0.031 eV in rev-vdW-DF2 (3%). In the 38 quickest of 64 cases that were repeated whole, r²SCAN+rVV10's values differed by a median 0.013 eV (1%). But three of those searches ended with another path or site, and had values up to fourfold, or 1.5 eV, apart.", "In our DFT code, a finer k-mesh moved barriers and reaction energies by under 0.01 eV on average (under 1%), and by 0.17 eV at most.", "Energies are electronic ones, extrapolated to no smearing, with no zero-point, thermal or entropy terms and no spin–orbit coupling. They hold for this slab and coverage, and the slab's size wasn't varied for this case."], "doubts": ["Some of these results are doubtful; see the notes after them."], "reacting_bonds": {"site_and_mechanism": "from a CH₃ bonded to one N", "bonds_to_form": ["N179–H164"], "bonds_to_break": ["C161–H164"]}, "outcome": "One saddle was found on the path. The path's largest rise is from the path's end to the products apart.", "values": [{"quantity": "barrier", "definition": "The energy of the saddle less that of the path's start. That minimum lies above the reactants apart in CCSD(T) on a cluster, so there the rise from the gas is larger.", "eV": {"r²SCAN+rVV10": 0.0, "CCSD(T) on a cluster": 0.13, "HSE06-D3(BJ)": 0.03, "rev-vdW-DF2": -0.03, "RPBE": -0.01, "ωB97M-V on a cluster": 0.1}, "agreement": "The slab's 3 methods with dispersion lie on both sides of zero, and span 0.06 eV.", "zero_point_term_to_add_eV": {"r²SCAN+rVV10": -0.02}}, {"quantity": "saddle's energy from the gas", "definition": "The energy of the saddle less that of the reactants apart. It's negative where the saddle lies below the gas's level.", "eV": {"r²SCAN+rVV10": -0.14, "CCSD(T) on a cluster": 0.19, "HSE06-D3(BJ)": -0.05, "rev-vdW-DF2": -0.3, "RPBE": -0.08, "ωB97M-V on a cluster": 0.13}, "agreement": "The slab's 3 methods with dispersion agree on the sign, and span 0.25 eV, or 179% of r²SCAN+rVV10's value. RPBE, without dispersion, has the same sign as r²SCAN+rVV10. CCSD(T) on a cluster has the opposite sign to r²SCAN+rVV10. ωB97M-V on a cluster has the opposite sign to r²SCAN+rVV10.", "zero_point_term_to_add_eV": {"r²SCAN+rVV10": 0.02}}, {"quantity": "reverse barrier", "definition": "The energy of the saddle less that of the path's end.", "eV": {"r²SCAN+rVV10": 0.8, "CCSD(T) on a cluster": 1.04, "HSE06-D3(BJ)": 0.9, "rev-vdW-DF2": 0.72, "RPBE": 0.73, "ωB97M-V on a cluster": 1.05}, "agreement": "The slab's 3 methods with dispersion span 0.18 eV, or 23% of r²SCAN+rVV10's value.", "zero_point_term_to_add_eV": {"r²SCAN+rVV10": -0.06}}, {"quantity": "largest rise", "definition": "Each method's own largest rise from one state to a later one, between the reactants and the products, among the states that it calculated. In r²SCAN+rVV10 it's from the path's end to the products apart.", "eV": {"r²SCAN+rVV10": 0.2, "CCSD(T) on a cluster": 0.19, "HSE06-D3(BJ)": 0.19, "rev-vdW-DF2": 0.18, "RPBE": 0.01, "ωB97M-V on a cluster": 0.17}, "agreement": "The slab's 3 methods with dispersion span 0.02 eV, or 10% of r²SCAN+rVV10's value.", "zero_point_term_to_add_eV": {"r²SCAN+rVV10": -0.05}}, {"quantity": "adsorption energy", "definition": "The energy of the path's start less that of the reactants apart. It's negative where the gas binds, before it reacts. That state is only where the aimed path led, and no other place was searched.", "eV": {"r²SCAN+rVV10": -0.14, "CCSD(T) on a cluster": 0.06, "HSE06-D3(BJ)": -0.07, "rev-vdW-DF2": -0.27, "RPBE": -0.06, "ωB97M-V on a cluster": 0.03}, "agreement": "The slab's 3 methods with dispersion agree on the sign, and span 0.20 eV, or 143% of r²SCAN+rVV10's value. RPBE, without dispersion, has the same sign as r²SCAN+rVV10. CCSD(T) on a cluster has the opposite sign to r²SCAN+rVV10.", "zero_point_term_to_add_eV": {"r²SCAN+rVV10": 0.05}}, {"quantity": "reaction energy", "definition": "The energy of the products apart less that of the reactants apart. It's negative where the step releases energy. The surface after was relaxed from this path's end, and may not be in its lowest form.", "eV": {"r²SCAN+rVV10": -0.75, "CCSD(T) on a cluster": -0.69, "HSE06-D3(BJ)": -0.76, "rev-vdW-DF2": -0.84, "RPBE": -0.8, "ωB97M-V on a cluster": -0.75}, "agreement": "The slab's 3 methods with dispersion agree on the sign, and span 0.09 eV, or 12% of r²SCAN+rVV10's value. RPBE, without dispersion, has the same sign as r²SCAN+rVV10.", "zero_point_term_to_add_eV": {"r²SCAN+rVV10": 0.04}}, {"quantity": "reaction energy before anything leaves", "definition": "The energy of the path's end less that of the reactants apart.", "eV": {"r²SCAN+rVV10": -0.94, "CCSD(T) on a cluster": -0.85, "HSE06-D3(BJ)": -0.95, "rev-vdW-DF2": -1.03, "RPBE": -0.81, "ωB97M-V on a cluster": -0.92}, "agreement": "The slab's 3 methods with dispersion agree on the sign, and span 0.09 eV, or 10% of r²SCAN+rVV10's value. RPBE, without dispersion, has the same sign as r²SCAN+rVV10.", "zero_point_term_to_add_eV": {"r²SCAN+rVV10": 0.09}}, {"quantity": "desorption energy of what leaves", "definition": "The energy of the products apart less that of the path's end. It includes the surface's relaxation afterwards, and no barrier to it was searched for.", "eV": {"r²SCAN+rVV10": 0.2, "CCSD(T) on a cluster": 0.16, "HSE06-D3(BJ)": 0.19, "rev-vdW-DF2": 0.18, "RPBE": 0.01, "ωB97M-V on a cluster": 0.17}, "agreement": "The slab's 3 methods with dispersion agree on the sign, and span 0.02 eV, or 10% of r²SCAN+rVV10's value.", "zero_point_term_to_add_eV": {"r²SCAN+rVV10": -0.05}}], "rate_constants": {"about": "log₁₀ of rates in s⁻¹ over one saddle at one site, by harmonic transition-state theory. Each takes its method's energies, and r²SCAN+rVV10's quantum vibrations of the atoms that the zero-point terms cover, with those under 50 cm⁻¹ raised to that. The spread is that of the methods with dispersion. It isn't the whole error, since tunnelling, other paths, anharmonic motion and the other atoms' entropy are left out. None is given where a barrier is too low for the theory, or from a molecule that the method binds by under 3kT. They haven't been checked against measurements, and aren't rates of growth or etching.", "tables": [{"of": "From the gas over the saddle. It's for a free site and an ideal gas at 1 Torr, and holds while adsorbed molecules mostly desorb again. None is given where they would mostly fill the site.", "rates": [{"celsius": 100, "log10_per_second": {"r²SCAN+rVV10": 4.9, "CCSD(T) on a cluster": 0.5, "HSE06-D3(BJ)": 3.7, "rev-vdW-DF2": null, "RPBE": 4.0, "ωB97M-V on a cluster": 1.3}}, {"celsius": 200, "log10_per_second": {"r²SCAN+rVV10": 4.6, "CCSD(T) on a cluster": 1.1, "HSE06-D3(BJ)": 3.6, "rev-vdW-DF2": null, "RPBE": 3.9, "ωB97M-V on a cluster": 1.7}}, {"celsius": 300, "log10_per_second": {"r²SCAN+rVV10": 4.4, "CCSD(T) on a cluster": 1.5, "HSE06-D3(BJ)": 3.6, "rev-vdW-DF2": null, "RPBE": 3.8, "ωB97M-V on a cluster": 2.0}}, {"celsius": 400, "log10_per_second": {"r²SCAN+rVV10": 4.3, "CCSD(T) on a cluster": 1.8, "HSE06-D3(BJ)": 3.6, "rev-vdW-DF2": null, "RPBE": 3.8, "ωB97M-V on a cluster": 2.3}}]}, {"of": "Backwards from the path's end over the saddle. The molecule can desorb instead, so this doesn't rank gases by how readily they react.", "rates": [{"celsius": 100, "log10_per_second": {"r²SCAN+rVV10": 1.9, "CCSD(T) on a cluster": -1.2, "HSE06-D3(BJ)": 0.6, "rev-vdW-DF2": 3.0, "RPBE": null, "ωB97M-V on a cluster": -1.4}, "spread_in_decades": 4.4}, {"celsius": 200, "log10_per_second": {"r²SCAN+rVV10": 4.0, "CCSD(T) on a cluster": null, "HSE06-D3(BJ)": 2.9, "rev-vdW-DF2": 4.8, "RPBE": null, "ωB97M-V on a cluster": null}}]}]}, "notes": ["A separate search over sites and conformers found no product of this equation alone that lies more than 0.05 eV below this path's.", "HSE06-D3(BJ)'s exact exchange is on VASP's coarser grid (PRECFOCK = Fast). "], "states": {"about": "All of these are r²SCAN+rVV10's, unless a key names another method. An atom's number is its place in the cell, and a bonded neighbour is any atom within about 1.3 times the sum of the covalent radii, which at a saddle can be a mere contact. Energies count from the surface before the step, with any arriving gas far away. An imaginary wavenumber is from DFT's curvature along a direction that the optimiser's model gave, so its size is roughly a lower limit. Stiff vibrations are the harmonic ones above 1300 cm⁻¹, of the atoms around the reacting bonds alone. An atom's moment is that within its Voronoi cell. A slab's gap and edges are those of the whole thin slab at its k-points, surface states and underside included, so they aren't the material's own. Where a molecule has no bound empty level, its LUMO is a state of its box. The dipole is the whole cell's, and is positive where its positive end is on top. Bader's charges are from VASP's smooth valence density, in basins that critic2 found, and in tests lay up to 0.23 e from those of our DFT code (about 6% of Si's, and 10% of H's). ", "in_order": [{"state": "the surface before the step", "is": "a minimum", "lengths_Å": {"C161–H164": 1.1}, "stiff_vibrations_per_cm": [1443, 1464, 1501, 2941, 2985, 3098], "bonded_neighbours_Å": {"C161": "H166 1.09, H165 1.10, H164 1.10, N162 1.45", "H164": "C161 1.10"}, "bader_charges_e": {"C161": 0.39, "H164": -0.01}, "gap_eV": {"r²SCAN+rVV10": 3.73, "HSE06-D3(BJ)": 4.16}, "band_edges_from_the_vacuum_eV": {"r²SCAN+rVV10": {"highest_filled": -4.39, "lowest_empty": -0.66}, "HSE06-D3(BJ)": {"highest_filled": -5.01, "lowest_empty": -0.84}}, "dipole_e_Å": 0.63}, {"state": "the arriving gas", "is": "a molecule of NH₂", "stiff_vibrations_per_cm": [1527, 3339, 3430], "bonded_neighbours_Å": {"N179": "H180 1.03, H181 1.03"}, "bader_charges_e": {"N179": -0.76}, "moments_muB": {"molecule": 1.0, "N179": 0.86}, "homo_lumo_gap_eV": {"r²SCAN+rVV10": 3.94, "HSE06-D3(BJ)": 5.16}}, {"state": "the path's start", "is": "a minimum", "energy_eV": -0.14, "lengths_Å": {"N179–H164": 1.82, "C161–H164": 1.13}, "bonded_neighbours_Å": {"C161": "H166 1.09, H165 1.10, H164 1.13, N162 1.43", "H164": "C161 1.13", "N179": "H181 1.03, H180 1.03"}, "bader_charges_e": {"C161": 0.4, "H164": 0.09, "N179": -0.91, "sum over the atoms from the gas": -0.13}, "moments_muB": {"cell": 1.0, "N179": 0.68}, "gap_eV": {"r²SCAN+rVV10": 1.24, "HSE06-D3(BJ)": 2.04}, "dipole_e_Å": 0.47}, {"state": "the saddle", "is": "a saddle", "energy_eV": -0.14, "lengths_Å": {"N179–H164": 1.6, "C161–H164": 1.18}, "angles_deg": {"C161–H164–N179": 176}, "bonded_neighbours_Å": {"C161": "H166 1.09, H165 1.10, H164 1.18, N162 1.42", "H164": "C161 1.18", "N179": "H181 1.03, H180 1.03"}, "bader_charges_e": {"C161": 0.33, "H164": 0.16, "N179": -0.97}, "moments_muB": {"cell": 1.0, "N179": 0.57, "C161": 0.11, "N162": 0.11}, "gap_eV": {"r²SCAN+rVV10": 1.59, "HSE06-D3(BJ)": 2.41}, "dipole_e_Å": 0.36}, {"state": "the path's end", "is": "a minimum", "energy_eV": -0.94, "lengths_Å": {"N179–H164": 1.02, "C161–H164": 2.31}, "stiff_vibrations_per_cm": [1470, 1652, 1667, 3120, 3239, 3344, 3500, 3555], "bonded_neighbours_Å": {"C161": "H166 1.08, H165 1.08, N162 1.38", "H164": "N179 1.02", "N179": "H181 1.01, H180 1.02, H164 1.02"}, "bader_charges_e": {"C161": 0.34, "H164": 0.43, "N179": -1.27}, "moments_muB": {"cell": 1.0, "C161": 0.5, "N162": 0.2}, "gap_eV": {"r²SCAN+rVV10": 2.05, "HSE06-D3(BJ)": 2.76}, "dipole_e_Å": 0.48}, {"state": "the surface after the step", "is": "a minimum", "stiff_vibrations_per_cm": [1469, 3135, 3255], "bonded_neighbours_Å": {"C161": "H166 1.08, H165 1.08, N162 1.38"}, "bader_charges_e": {"C161": 0.37}, "moments_muB": {"cell": 1.0, "C161": 0.56, "N162": 0.19}, "gap_eV": {"r²SCAN+rVV10": 2.17, "HSE06-D3(BJ)": 2.72}, "band_edges_from_the_vacuum_eV": {"r²SCAN+rVV10": {"highest_filled": -3.14, "lowest_empty": -0.96}, "HSE06-D3(BJ)": {"highest_filled": -3.66, "lowest_empty": -0.94}}, "dipole_e_Å": 0.51}, {"state": "the leaving gas", "is": "a molecule of NH₃", "lengths_Å": {"N179–H164": 1.01}, "stiff_vibrations_per_cm": [1663, 1665, 3450, 3570, 3575], "bonded_neighbours_Å": {"H164": "N179 1.01", "N179": "H180 1.01, H181 1.01, H164 1.01"}, "bader_charges_e": {"H164": 0.42, "N179": -1.23}, "homo_lumo_gap_eV": {"r²SCAN+rVV10": 6.21, "HSE06-D3(BJ)": 6.75}}]}, "structures": {"about": "Positions in Å of the reacting groups and the atoms that hold them, with the vacuum along +z. The slab is periodic in its plane, so two bonded atoms may be printed a cell apart. The minima and saddles are r²SCAN+rVV10's.", "the path's start": "C161 -0.67 10.10 17.21; N162 0.17 9.07 16.69; H164 -0.62 10.11 18.34; H165 -1.73 9.94 16.94; H166 -0.37 11.08 16.84; N179 -0.35 9.99 20.14; H180 -0.08 10.97 20.20; H181 -1.35 10.02 20.37", "the saddle": "C161 -0.66 10.12 17.20; N162 0.19 9.10 16.70; H164 -0.52 10.22 18.36; H165 -1.72 9.90 17.04; H166 -0.43 11.09 16.75; N179 -0.24 10.31 19.93; H180 -0.03 11.31 19.93; H181 -1.22 10.28 20.23", "the path's end": "C161 -0.67 10.07 17.00; N162 0.25 9.05 16.81; H164 -0.18 10.19 19.26; H165 -1.70 9.78 17.21; H166 -0.48 11.03 16.54; N179 0.13 9.92 20.19; H180 0.79 10.63 20.49; H181 -0.68 10.02 20.81"}, "notes_on_the_results": {"doubts": ["Another proposed path, which might be lower, came to nothing in DFT. It reacted in another way first."]}, "run_times": ["search for the lowest product with the learned potential PET-MAD and D3(BJ), 2 runs (181 to 188 atoms): 890 to 978 s each on 16 vCPUs (AMD EPYC).", "first guesses at the step's saddles with the learned potential PET-MAD and D3(BJ) (188 atoms): 1,557 s on 16 vCPUs (AMD EPYC).", "relaxations with a learned potential, and not DFT (178 atoms): 83 s on one shared H100.", "checks of the proposed structures with the learned potential PET-MAD and D3(BJ) (188 atoms): 131 s on 8 vCPUs (AMD EPYC).", "single points of a molecule or a capped cluster in HSE06-D3(BJ), ωB97M-V, r²SCAN+rVV10, in a triple-zeta basis, in PySCF, 7 runs (3 to 10 atoms): 14 to 121 s each on 8 vCPUs (Intel Xeon).", "CCSD(T) of a molecule or a capped cluster in a triple-zeta basis, with MP2 in a quadruple-zeta one, in PySCF, 7 runs (3 to 10 atoms): 9 to 116 s each on 8 vCPUs (Intel Xeon)."]}